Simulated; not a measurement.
{"formula": "NaLiPuCl6", "space_group": "P-31c", "property": "relaxed structure and formation energy", "method": {"name": "r²SCAN+U (U = 1 eV on Pu)", "program": "dft", "known_error": "On 18 oxides and halides of Np and Pu in our tests, each left out of the fit of its elements' energies, it missed measured formation enthalpies by 0.04 eV per atom on average, but, partly against estimated enthalpies, it put some halides 0.05 to 0.27 too low."}, "notes": ["A learned potential took the relaxation's first steps, and DFT finished it. No distortion of lower symmetry was looked for, except any that an order of spins or orbitals brings, so the crystal may be unstable against one.", "The values with spin–orbit coupling rest on a further run, with no atom moved and the spins started along c. All the others leave it out.", "The hull is built from a list of measured and predicted phases of these elements, in the same method. Most of those were relaxed by a learned potential and then loosely by DFT, which in a few left the potential's cell as it was.", "The energies of the metals with a U, and of O₂, F₂ and Cl₂, each have a shift that is fitted to measured formation enthalpies.", "The density takes Pu's mass number as 244.", "The formation energy is relative to bcc Na, bcc Li, Pu's fitted energy and Cl₂'s fitted energy.", "Our list of phases has no other structure of this formula, so none was compared.", "The moments on plutonium are the spins alone, without the orbital moment, which opposes the spin and is usually as large or larger. The real moments on plutonium, and their order, may be quite different, or they may vanish.", "Plutonium has no stable isotope, so this crystal is radioactive.", "The formation energy isn't corrected for spin–orbit coupling.", "In our tests on NpO₂ and PuO₂, the gap in r²SCAN+U was 0.9 to 1.4 eV too narrow (against the measured gaps in McCleskey et al., J. Appl. Phys. 113, 013515, 2013).", "r²SCAN+U can choose the wrong magnetic order, or give one to a crystal that really has none."], "caution": "Some of these results are doubtful; see the notes after them.", "values": {"formation_energy_eV_per_atom": -2.067, "energy_above_hull_meV_per_atom": 0, "band_gap_eV": 1.55, "gap_is_direct": false, "least_direct_gap_eV": 1.59, "density_g_per_cm3": 3.46, "volume_Å3_per_atom": 25.98, "magnetic_order": "ferromagnetic", "kind_of_order_is_decided_in_this_method": false, "net_moment_μB_per_formula_unit": 4.0, "band_gap_with_spin_orbit_eV": 1.52, "dimensions_of_bonding": 3, "is_polar": false, "nearest_neighbours_Å": {"Li–Cl": 2.58, "Pu–Cl": 2.61, "Na–Cl": 2.84}, "neighbours": {"Na": "6 Cl at 2.84 Å [NaCl₆ octahedron]", "Li": "6 Cl at 2.58 Å [LiCl₆ octahedron]", "Pu": "6 Cl at 2.61 Å [PuCl₆ octahedron, angles 84 to 92°]", "Cl": "1 Li at 2.58 Å, 1 Pu at 2.61 Å and 1 Na at 2.84 Å"}, "shortest_distances_of_other_pairs_Å": {"Li–Pu": 3.83}, "lowest_mixture_of_other_formulas": [{"formula": "Li2PuCl6", "space_group": "P4_2/mnm", "share_of_atoms": 0.5, "formation_energy_eV_per_atom": -2.042, "structure_is_from": "Alexandria"}, {"formula": "Na2PuCl6", "space_group": "P4_2/mnm", "share_of_atoms": 0.5, "formation_energy_eV_per_atom": -2.075, "structure_is_from": "OQMD"}], "energy_above_that_mixture_meV_per_atom": -8}, "structure": {"cell": {"a": 6.628, "c": 12.293}, "sites": [["Na", "2b", 0, 0, 0], ["Li", "2c", "1/3", "2/3", 0.25], ["Pu", "2d", "2/3", "1/3", 0.25], ["Cl", "12i", -0.0034, 0.3497, 0.632]], "relaxed_in": "r²SCAN+U (U = 1 eV on Pu)", "before_relaxation": {"source": "a calculated one from the Alexandria database", "space_group": "P-31c", "cell": {"a": 6.659, "c": 12.651}, "sites": [["Na", "2b", 0, 0, 0], ["Li", "2c", "1/3", "2/3", 0.25], ["Pu", "2d", "2/3", "1/3", 0.25], ["Cl", "12i", 0.0004, 0.3538, 0.634]]}}, "notes_on_the_results": {"notes": ["The lowest orders that were compared lie within 1 meV per magnetic atom of each other, so in this method the crystal would order only below about 10 K, if at all, unless other pairs of spins couple more strongly.", "Through its 6 Cl, Na shares corners with 6 Li and 6 Pu. Through its 6 Cl, Li shares edges with 3 Pu, and corners with 6 Na. Through its 6 Cl, Pu shares edges with 3 Li, and corners with 6 Na.", "The relaxed crystal is itself among the listed phases, one from Alexandria.", "The magnetic order is undecided, since the lowest states are too close to rank with confidence.", "The gap depends on the order: in r²SCAN+U and on the same k-points, another state, with opposed spins and no net moment, has a gap that is 0.05 eV wider.", "An order of the f orbitals strains the crystal by up to 1.2% and shifts atoms by up to 0.05 Å, which is averaged out in the structure that is given.", "Occupations of the f shells' natural orbitals, out of 1 for each spin, with U = 1 eV on Pu: Pu, majority 0.99 × 4, 0.19, 0.18, 0.08 and minority 0.12, 0.11, 0.09, 0.04 × 2, 0.03, 0.00. These 5f orbitals are found without spin–orbit coupling, which would mix them, so the real states are combinations of them.", "The electrons with a U may settle in several states, and this is the lowest that a search found in this cell. The orbitals with a U have less symmetry than the starting structure, and the atoms were free to follow. An order of f orbitals can distort a crystal far more here than it really does.", "The band gap is indirect, from Γ to L. Both edges of the gap belong to the majority spin. The least direct gap within one spin lies at Γ."]}, "run_times": {"relaxation_and_ground_state": ["The learned potential PET-OMat, first guess at the structure, which DFT may not use (18 atoms): 9 s on 4 vCPUs (AMD EPYC).", "r²SCAN+U single point, 11 runs (18 atoms, spin-polarised): from 31 s (12 k-points, light settings) to 1.9 min (24 k-points) on 4 vCPUs (Intel Xeon), summing to 13 min.", "r²SCAN+U single point, 8 runs (36 atoms, 12 k-points, spin-polarised, light settings): 40 to 75 s each on 16 vCPUs (Intel Xeon), summing to 6.8 min.", "r²SCAN+U search for the lowest filling of the orbitals, 3 runs (18 atoms, spin-polarised, light settings): from 31 s (9 k-points) to 5.4 min (12 k-points) on 4 vCPUs (Intel Xeon), summing to 11 min.", "r²SCAN+U relaxation, 5 runs (18 atoms, spin-polarised): from 72 s (24 k-points, 4 steps) to 7.0 min (24 k-points, 9 steps) on 16 vCPUs, summing to 17 min.", "r²SCAN+U single point with band energies, 3 runs (18 atoms, spin-polarised): from 45 s (18 k-points, bands at 11 k-points) to 88 s (96 k-points, bands at 20 k-points) on 16 vCPUs (Intel Xeon), summing to 3.5 min.", "r²SCAN+U+SOC single point with band energies (18 atoms, 18 k-points, bands at 11 k-points): 3.8 min on 16 vCPUs (Intel Xeon).", "Together these used 10 vCPU-hours."]}}